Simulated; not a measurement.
{"formula": "Ag3ScF7", "space_group": "Cm", "property": "orbital make-up of the electronic states", "method": {"name": "r²SCAN, with Löwdin's projections of the states", "program": "our DFT code", "known_error": "In our tests on 61 crystals, our DFT code and VASP agreed within 0.05 eV on a centre and 1 point on a share nine times in ten, but another choice of orbitals often changes a share by 10 to 60% of itself, and typically moves a centre by 0.1 eV, or by 0.3 for an early metal's d and 0.7 for a metal's p."}, "notes": ["Our DFT code projects the states on free atoms' orbitals, made orthogonal by Löwdin's method, and our own script averages over energy, so counts and shares are approximate.", "A shell's centre is the mean energy of the middle 80% of its filled states, over all its element's atoms, and its marks are the means around their 10% and 90% points. Its count includes its share of the bonds, so a formally empty shell has one too.", "What a shell has below the lowest energy that is counted, as in the 2s bands of N, O and F, is left out, so its count can be short.", "Energies are from the Fermi level, and states are counted down to −12 eV. A shell may have gaps between its marks, so its centre is a mean and needn't be a level. Weight in a distant band can pull a mark far out, and the centre too.", "Densities of states are of both spins, and are converged to about 5%, except beside narrow peaks and in dips. Those at the Fermi level are averaged over about 0.1 eV, so beside a steep edge they take in its tail.", "The rest of the states lies in shells that aren't named, such as most elements' outer s, or in no orbital, as between the atoms. Most metals' empty p shells aren't projected on, so their neighbours' counts and shares take in part of that weight.", "The d shell of Sc is wide enough to take in part of the neighbours' states, so its weight in the filled states and at the Fermi level can be too high.", "The remaining notes are on the crystal's structure and ground state.", "Without a U, r²SCAN can turn an insulating oxide or halide with moments into a metal.", "r²SCAN can give a metal moments that are too large, or that the real one lacks, and can choose the wrong order."], "caution": "The crystal's structure or ground state is in some doubt; see the notes after the results.", "structure": {"cell": {"a": 7.903, "b": 7.439, "c": 6.262, "beta": 122.88}, "sites": [["Ag", "2a", 0, 0, 0], ["Ag", "4b", 0.0077, 0.2651, 0.4814], ["Sc", "2a", 0.4548, 0, 0.9494], ["F", "2a", 0.1339, 0, 0.6947], ["F", "2a", 0.338, 0, 0.1931], ["F", "2a", 0.6752, 0, 0.8739], ["F", "4b", 0.1223, 0.3058, 0.2192], ["F", "4b", 0.3821, 0.2293, 0.7287]], "relaxed_in": "r²SCAN", "starting_structure": "a calculated one from the Alexandria database"}, "values": {"filled_shells": {"Ag 4d": {"electrons_per_atom": 9.7, "centre_eV": -1.61, "lower_mark_eV": -4.0, "upper_mark_eV": -0.6}, "Sc 3d": {"electrons_per_atom": 1.0, "centre_eV": -4.55, "lower_mark_eV": -5.5, "upper_mark_eV": -1.9}, "F 2p": {"electrons_per_atom": 5.6, "centre_eV": -3.98, "lower_mark_eV": -5.3, "upper_mark_eV": -1.9}}, "states_at_the_fermi_level_per_eV_per_atom": 0.54, "mean_states_per_eV_per_atom_in_ranges_from_the_fermi_level": {"−1.5 to 0 eV": 1.1, "−0.3 to 0 eV": 0.43, "0 to 0.3 eV": 0.3, "0 to 1.5 eV": 0.059}, "shares_at_the_fermi_level_percent": {"Ag 4d": 69, "F 2p": 28, "Sc 3d": 1, "the rest": 1}, "states_at_the_fermi_level_per_eV_per_atom_of_its_element": {"Ag 4d": 1.37, "Sc 3d": 0.035, "F 2p": 0.24}}, "ground_state": {"method": "r²SCAN", "program": "our DFT code", "energy_above_hull_meV_per_atom": 43, "magnetic_order": "ferromagnetic", "kind_of_order_is_decided_in_this_method": false}, "notes_on_the_results": {"notes": ["Within 1.5 eV of the Fermi level the density of states, per eV and atom and averaged over about 0.1 eV, is highest (2.10) at −1.40 eV. It stays above half of that from −1.93 to −0.73 eV, which reaches beyond those 1.5 eV. Within 1.5 eV of the Fermi level it is lowest (0.000) at +1.35 eV.", "The remaining notes are on the crystal's structure and ground state.", "Started from a learned potential's guess instead, DFT relaxes the crystal into another form, with space group Cm and 13.94 Å³ per atom, which is 4 meV per atom lower.", "The magnetic order is undecided, since the lowest states are too close to rank with confidence.", "The ground state's Fermi level lies about 0.1 eV below a gap of about 2.4 eV, with 1 hole between them for every 11 atoms."]}, "run_times": {"this_property": ["Our DFT code, r²SCAN single point with density of states (11 atoms, 7×7×7 k-mesh, 13×13×13 k-mesh for the density of states, spin-polarised): 2.0 min on 16 vCPUs (AMD EPYC)."]}}